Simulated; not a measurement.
{"formula": "BiO(NO3)", "space_group": "Aem2", "property": "band gap", "method": {"name": "HSE06, without phonons or spin–orbit coupling, but for the values that name the coupling", "program": "dft", "known_error": "In our tests on 56 compounds of Tl, Pb or Bi, HSE06 without spin–orbit coupling missed the measured gap by 0.5 eV on average, and was usually too wide."}, "notes": ["HSE06's band edges were sought on its k-mesh, at points where the ground state's bands lie at or near their edges, and where its own levels pointed to a narrower gap. So a place that symmetry doesn't fix is usually taken from those bands, and is only rough.", "The change that spin–orbit coupling makes to the gap is from HSE06 made self-consistent with it.", "In our tests on 16 gaps under 4 eV, HSE06 with the coupling was 0.2 eV narrower than measured on average, and it can be 1 eV narrower in an ionic crystal.", "Coordinates of k are in the reciprocal axes of the conventional cell."], "caution": "The crystal's structure or ground state is in some doubt; see the notes after the results.", "structure": {"cell": {"a": 9.434, "b": 5.762, "c": 5.763}, "sites": [["Bi", "4c", 0.1285, 0.25, 0], ["N", "4c", 0.3586, 0.25, 0.3599], ["O", "4a", 0, 0, 0.2079], ["O", "4c", 0.4629, 0.25, 0.4771], ["O", "8d", 0.2975, 0.0626, 0.2906]], "relaxed_in": "r²SCAN+rVV10", "starting_structure": "a calculated one, made by putting other elements into a structure from the Materials Project or the Crystallography Open Database and relaxing it with the learned potential PET-OMat"}, "values": {"band_gap_eV": 4.3, "gap_type": "indirect", "valence_top_at": "near k = (0.11, 0.47, 0.33)", "conduction_bottom_at": "near k = (0.49, 0.61, 0)", "least_direct_gap_eV": 4.41, "least_direct_gap_at": "near k = (0.49, 0.61, 0)", "band_gap_with_spin_orbit_eV": 3.68, "least_direct_gap_with_spin_orbit_eV": 3.96}, "ground_state": {"method": "r²SCAN+rVV10", "program": "dft", "energy_above_hull_meV_per_atom": 43, "band_gap_eV": 3.34, "band_gap_with_spin_orbit_eV": 2.84, "magnetic_order": "none"}, "notes_on_the_results": {"notes": ["The remaining notes are on the crystal's structure and ground state.", "The crystal lies 43 meV per atom above another structure of this formula, one built by analogy with a form of YNO₄, in space group Pcca."]}, "run_times": {"this_property": ["HSE06 single point with band energies, 2 runs (12 atoms): 17 s (32 k-points, bands at 3 k-points) and 20 s (36 k-points, bands at 7 k-points) on 16 vCPUs (AMD EPYC).", "HSE06+SOC single point with band energies (12 atoms, 32 k-points, bands at 3 k-points): 2.4 min on 16 vCPUs (AMD EPYC).", "Together these used 48 vCPU-minutes."]}}